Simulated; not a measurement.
{"material": "Mo(110) on Si₂N₂O(010) (sinoite structure)", "family": "metal films on covalent crystals", "design": {"metal": "Mo(110)", "substrate": "Si2N2O(010)"}, "interface": "Mo(110) on Si₂N₂O(010) (sinoite structure)", "metal_structure": "bcc", "model": "A clean film on a clean face, at 0 K. It is strained to a common cell with at least six of its atoms to a layer, and never to a smaller one or a multiple of that, even where the two lattices match, so it usually meets the face at many different sites. The work of adhesion is the work to part them, or twice the metal's surface energy if that is less. The contact angle follows from it by the Young–Dupré equation.", "method": "r²SCAN+rVV10 with PAW at 450 eV, in the DFT code. The learned potential PET-MAD searched for the face's reconstruction and the film's placing, and DFT relaxed the lowest that it found, with the ceramic's lower half held and the film's outer layers rigid. There is no dipole correction. Each material's crystal and surface energy, and an insulator's band edges, were calculated once beforehand, and aren't among this design's timed runs.", "check_against_measurements": {"summary": "This method failed its check. The work of adhesion was compared with published wetting, mostly read at second hand. Nearly all is of liquid drops, whose works were divided by 0.78, the median ratio of the liquids' measured tensions to the calculated surface energies. On 27 pairs, changes were 0.65 J/m² off, where 0.45 was allowed and predicting none gives 0.61, and the values were 0.7 J/m² too high on average, perhaps because the measured faces were oxidised. Changes of metal on one crystal were 0.44 off, against 0.70, and changes of crystal 0.92, against 0.36. The angle was not scored, and the height and the barrier are unchecked. Only six of the listed crystals were compared, and no film of Sb, Bi or a compound.", "properties": {}}, "work_of_adhesion_J_per_m2": 2.79, "work_to_part_J_per_m2": 2.79, "work_to_part_before_sides_relax_J_per_m2": 4.63, "work_to_part_by_PET_MAD_J_per_m2": 2.18, "given_back_as_sides_relax_J_per_m2": {"film": 0.23, "ceramic": 1.61}, "contact_angle_degrees": 100, "metal_surface_energy_J_per_m2": 3.37, "ceramic_surface_energy_mean_of_both_faces_J_per_m2": 2.42, "first_layer_above_highest_ceramic_atom_angstrom": 1.8, "first_layer_to_nearest_ceramic_atom": {"Mo–N": {"least_angstrom": 2.14, "mean_angstrom": 2.55, "film_atoms": 12, "film_atoms_near_the_least": 8, "near_means_within_angstrom": 0.35}, "Mo–Si": {"least_angstrom": 2.47, "mean_angstrom": 2.84, "film_atoms": 12, "film_atoms_near_the_least": 4, "near_means_within_angstrom": 0.35}, "Mo–O": {"least_angstrom": 2.92, "mean_angstrom": 3.4, "film_atoms": 12, "film_atoms_near_the_least": 4, "near_means_within_angstrom": 0.35}}, "in_the_top_angstrom_of_a_cell_of_the_bare_face": "2 N, 2 O and 2 Si", "area_angstrom2": 85.9, "film_principal_strains": [0.0275, -0.0027], "angle_as_laid_between_film_shortest_in_plane_bond_and_face_shortest_repeat_degrees": 53.9, "k_mesh": [3, 3, 1], "electron_barrier_with_HSE06_edges_eV": 3.91, "ceramic_HSE06_gap_on_its_mesh_eV": 6.68, "barrier_range_over_the_middle_atoms_eV": 0.29, "barrier_definition": "The bulk's HSE06 conduction edge, lined up on the electrostatic potential at the slab's middle atoms, less the slab's r²SCAN+rVV10 Fermi level. The range is the span of those atoms' line-ups. That span is between single sites of a thin, relaxed slab, and isn't the mean's error. In 173 test designs the innermost atoms alone moved the mean by at most about 0.25 eV.", "bulk_HSE06_and_r2SCAN_edges_seconds_on_16_CPUs": 11, "crystals": ["Si₂N₂O is indexed in Cmc21, with a = 8.867 Å, b = 5.481 Å, c = 4.845 Å, as DFT relaxed it. It started from the Crystallography Open Database's entry 2000185, which PET-MAD relaxed first."], "structure_relaxed_by_PET_MAD": {"cell_angstrom": [[-8.867, 0.0, 0.0], [0.0, -9.69, 0.0], [0.0, 0.0, 26.402]], "elements": ["N", "N", "N", "N", "Si", "Si", "Si", "Si", "O", "O", "O", "O", "Si", "Si", "Si", "Si", "N", "N", "N", "N", "N", "N", "N", "N", "Si", "Si", "Si", "Si", "O", "O", "O", "O", "Si", "Si", "Si", "Si", "N", "N", "N", "N", "N", "N", "N", "N", "Si", "Si", "Si", "Si", "O", "O", "O", "O", "Si", "Si", "Si", "Si", "N", "N", "N", "N", "Mo", "Mo", "Mo", "Mo", "Mo", "Mo", "Mo", "Mo", "Mo", "Mo", "Mo", "Mo", "Mo", "Mo", "Mo", "Mo", "Mo", "Mo", "Mo", "Mo", "Mo", "Mo", "Mo", "Mo", "Mo", "Mo", "Mo", "Mo", "Mo", "Mo", "Mo", "Mo", "Mo", "Mo", "Mo", "Mo", "Mo", "Mo", "Mo", "Mo", "Mo", "Mo", "Mo", "Mo", "Mo", "Mo", "Mo", "Mo"], "positions_angstrom": [[-6.323, -0.723, 5.5], [-6.323, -5.568, 5.5], [-2.544, -0.723, 5.5], [-2.544, -5.568, 5.5], [-5.902, -2.215, 5.893], [-5.902, -7.06, 5.893], [-2.966, -2.215, 5.892], [-2.966, -7.06, 5.892], [-4.434, -2.824, 5.568], [-4.434, -7.669, 5.568], [-0.0, -0.122, 6.425], [-0.0, -4.967, 6.425], [-7.265, -4.863, 6.689], [-7.265, -0.018, 6.689], [-1.602, -4.863, 6.689], [-1.602, -0.018, 6.689], [-6.849, -3.183, 6.904], [-6.849, -8.028, 6.904], [-2.018, -3.183, 6.904], [-2.018, -8.028, 6.904], [-1.917, -0.745, 8.267], [-1.917, -5.59, 8.267], [-6.95, -0.745, 8.267], [-6.95, -5.59, 8.267], [-1.562, -2.421, 8.415], [-1.562, -7.266, 8.415], [-7.304, -2.42, 8.415], [-7.304, -7.265, 8.415], [0.0, -2.687, 8.77], [0.0, -7.532, 8.77], [-4.439, -0.249, 9.134], [-4.43, -5.095, 9.137], [-2.857, -4.85, 9.49], [-2.871, -9.693, 9.486], [-5.997, -4.849, 9.489], [-6.011, -9.695, 9.492], [-2.532, -3.162, 9.647], [-2.487, -8.024, 9.662], [-6.384, -3.181, 9.661], [-6.332, -8.006, 9.649], [-6.388, -0.75, 10.998], [-6.302, -5.609, 11.029], [-2.569, -0.763, 11.028], [-2.479, -5.593, 10.998], [-6.091, -2.42, 11.183], [-5.943, -7.277, 11.171], [-2.929, -2.431, 11.164], [-2.779, -7.262, 11.186], [-4.504, -2.671, 11.549], [-4.367, -7.504, 11.569], [-0.017, 0.107, 11.266], [0.013, -4.729, 11.27], [-7.43, -4.837, 12.076], [-7.45, -9.63, 12.13], [-1.42, -4.777, 12.128], [-1.438, -9.684, 12.074], [-6.864, -3.217, 12.49], [-6.778, -8.051, 12.455], [-2.106, -3.205, 12.456], [-2.004, -8.061, 12.491], [-7.76, -7.267, 14.215], [-12.194, -7.377, 14.183], [-9.94, -8.814, 14.354], [-7.862, -10.527, 14.404], [-14.472, -8.908, 14.207], [-12.302, -10.512, 14.382], [-10.007, -12.112, 14.216], [-7.829, -13.659, 14.35], [-14.44, -12.216, 14.193], [-12.157, -13.754, 14.206], [-9.903, -5.682, 14.404], [-14.329, -5.664, 14.38], [-7.752, -5.686, 16.494], [-12.179, -5.709, 16.44], [-9.988, -7.308, 16.515], [-7.763, -8.904, 16.456], [-14.419, -7.296, 16.406], [-12.228, -8.922, 16.398], [-10.015, -10.531, 16.496], [-7.781, -12.152, 16.512], [-14.454, -10.551, 16.445], [-12.213, -12.142, 16.407], [-10.005, -13.749, 16.456], [-14.406, -13.766, 16.397], [-7.777, -7.299, 18.679], [-12.21, -7.299, 18.679], [-9.993, -8.914, 18.679], [-7.777, -10.529, 18.679], [-14.427, -8.914, 18.679], [-12.21, -10.529, 18.679], [-9.993, -12.144, 18.679], [-7.777, -13.759, 18.679], [-14.427, -12.144, 18.679], [-12.21, -13.759, 18.679], [-9.993, -5.684, 18.679], [-14.427, -5.684, 18.679], [-7.777, -5.684, 20.902], [-12.21, -5.684, 20.902], [-9.993, -7.299, 20.902], [-7.777, -8.914, 20.902], [-14.427, -7.299, 20.902], [-12.21, -8.914, 20.902], [-9.993, -10.529, 20.902], [-7.777, -12.144, 20.902], [-14.427, -10.529, 20.902], [-12.21, -12.144, 20.902], [-9.993, -13.759, 20.902], [-14.427, -13.759, 20.902]]}, "structure_relaxed_by_DFT": {"cell_angstrom": [[-8.867, 0.0, 0.0], [0.0, -9.69, 0.0], [0.0, 0.0, 26.402]], "elements": ["N", "N", "N", "N", "Si", "Si", "Si", "Si", "O", "O", "O", "O", "Si", "Si", "Si", "Si", "N", "N", "N", "N", "N", "N", "N", "N", "Si", "Si", "Si", "Si", "O", "O", "O", "O", "Si", "Si", "Si", "Si", "N", "N", "N", "N", "N", "N", "N", "N", "Si", "Si", "Si", "Si", "O", "O", "O", "O", "Si", "Si", "Si", "Si", "N", "N", "N", "N", "Mo", "Mo", "Mo", "Mo", "Mo", "Mo", "Mo", "Mo", "Mo", "Mo", "Mo", "Mo", "Mo", "Mo", "Mo", "Mo", "Mo", "Mo", "Mo", "Mo", "Mo", "Mo", "Mo", "Mo", "Mo", "Mo", "Mo", "Mo", "Mo", "Mo", "Mo", "Mo", "Mo", "Mo", "Mo", "Mo", "Mo", "Mo", "Mo", "Mo", "Mo", "Mo", "Mo", "Mo", "Mo", "Mo", "Mo", "Mo"], "positions_angstrom": [[-6.323, -0.723, 5.5], [-6.323, -5.568, 5.5], [-2.544, -0.723, 5.5], [-2.544, -5.568, 5.5], [-5.902, -2.215, 5.893], [-5.902, -7.06, 5.893], [-2.966, -2.215, 5.892], [-2.966, -7.06, 5.892], [-4.434, -2.824, 5.568], [-4.434, -7.669, 5.568], [-0.0, -0.122, 6.425], [-0.0, -4.967, 6.425], [-7.265, -4.863, 6.689], [-7.265, -0.018, 6.689], [-1.602, -4.863, 6.689], [-1.602, -0.018, 6.689], [-6.849, -3.183, 6.904], [-6.849, -8.028, 6.904], [-2.018, -3.183, 6.904], [-2.018, -8.028, 6.904], [-1.917, -0.745, 8.267], [-1.917, -5.59, 8.267], [-6.95, -0.745, 8.267], [-6.95, -5.59, 8.267], [-1.562, -2.421, 8.415], [-1.562, -7.266, 8.415], [-7.304, -2.42, 8.415], [-7.304, -7.265, 8.415], [0.0, -2.687, 8.77], [0.0, -7.532, 8.77], [-4.443, -0.252, 9.125], [-4.424, -5.096, 9.126], [-2.854, -4.857, 9.498], [-2.875, -9.693, 9.486], [-5.992, -4.848, 9.486], [-6.013, -9.702, 9.498], [-2.522, -3.17, 9.64], [-2.488, -8.024, 9.655], [-6.38, -3.179, 9.655], [-6.345, -8.015, 9.641], [-6.389, -0.754, 11.013], [-6.288, -5.602, 11.016], [-2.582, -0.758, 11.016], [-2.477, -5.599, 11.012], [-6.072, -2.427, 11.177], [-5.955, -7.266, 11.147], [-2.914, -2.422, 11.146], [-2.797, -7.271, 11.177], [-4.483, -2.7, 11.512], [-4.386, -7.538, 11.514], [-0.053, 0.1, 11.309], [0.051, -4.742, 11.31], [-7.398, -4.888, 12.142], [-7.472, -9.624, 12.14], [-1.396, -4.779, 12.141], [-1.471, -9.734, 12.143], [-6.824, -3.229, 12.502], [-6.826, -8.003, 12.429], [-2.044, -3.158, 12.429], [-2.045, -8.075, 12.501], [-7.73, -6.991, 14.14], [-12.194, -7.085, 14.199], [-9.921, -8.487, 14.347], [-7.778, -10.239, 14.51], [-14.434, -8.564, 14.212], [-12.287, -10.238, 14.383], [-10.009, -11.836, 14.141], [-7.819, -13.332, 14.347], [-14.413, -11.93, 14.199], [-12.174, -13.41, 14.209], [-9.965, -5.394, 14.512], [-14.32, -5.394, 14.382], [-7.754, -5.362, 16.491], [-12.2, -5.367, 16.478], [-9.965, -7.022, 16.495], [-7.734, -8.569, 16.482], [-14.408, -6.975, 16.394], [-12.207, -8.602, 16.413], [-9.986, -10.207, 16.491], [-7.775, -11.866, 16.494], [-14.407, -10.211, 16.478], [-12.2, -11.82, 16.394], [-10.006, -13.413, 16.482], [-14.4, -13.447, 16.413], [-7.762, -6.985, 18.668], [-12.195, -6.985, 18.668], [-9.979, -8.6, 18.668], [-7.762, -10.215, 18.668], [-14.412, -8.6, 18.668], [-12.195, -10.215, 18.668], [-9.979, -11.83, 18.668], [-7.762, -13.445, 18.668], [-14.412, -11.83, 18.668], [-12.195, -13.445, 18.668], [-9.979, -5.37, 18.668], [-14.412, -5.37, 18.668], [-7.762, -5.37, 20.891], [-12.195, -5.37, 20.891], [-9.979, -6.985, 20.891], [-7.762, -8.6, 20.891], [-14.412, -6.985, 20.891], [-12.195, -8.6, 20.891], [-9.979, -10.215, 20.891], [-7.762, -11.83, 20.891], [-14.412, -10.215, 20.891], [-12.195, -11.83, 20.891], [-9.979, -13.445, 20.891], [-14.412, -13.445, 20.891]]}, "run_times": ["search of a film's placings with PET-MAD (108 atoms): 59 s on 16 vCPUs (Intel Xeon).", "r²SCAN+rVV10 relaxation of a slab, 5 runs (48 to 108 atoms): 36 to 485 s each on 16 vCPUs (AMD EPYC, Intel Xeon).", "r²SCAN+rVV10 levels of a slab (108 atoms): 43 s on 16 vCPUs (AMD EPYC)."]}